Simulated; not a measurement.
{"formula": "Cu6Sn5", "space_group": "C2/c", "property": "relaxed structure and ground state", "method": {"name": "optB88-vdW", "program": "VASP 6.6.1", "in_general": "The crystal is relaxed with density functional theory in VASP, a plane-wave PAW code, using optB88-vdW, a nonlocal van der Waals functional, with spin. DFT starts from a learned potential's guess (PET-MAD or PET-OMat) where that lies near the starting structure, and from the starting structure too where the guess goes far. A few collinear magnetic orders are tried wherever a moment survives, and the relaxation keeps the starting symmetry unless such an order lowers it. All this is at 0 K, for perfectly ordered crystals, without zero-point energy, spin–orbit coupling or a Hubbard U. VASP gives the energies, forces and stresses, and our own optimiser moves the atoms and the cell, with the stress corrected for the finite cutoff."}, "structure": {"cell": {"a": 11.146, "b": 7.376, "c": 9.987, "beta": 98.67}, "sites": [["Cu", "4a", 0, 0, 0], ["Cu", "4e", 0, 0.161, 0.25], ["Cu", "8f", 0.1018, 0.4723, 0.2042], ["Cu", "8f", 0.1933, 0.006, 0.8907], ["Sn", "4e", 0, 0.7998, 0.25], ["Sn", "8f", 0.1078, 0.3376, 0.4717], ["Sn", "8f", 0.2131, 0.1537, 0.143]], "relaxed_in": "optB88-vdW", "starting_structure": "a measured one from the Crystallography Open Database", "before_relaxation": {"space_group": "C2/c", "cell": {"a": 11.036, "b": 7.288, "c": 9.841, "beta": 98.81}, "sites": [["Cu", "4a", 0, 0, 0], ["Cu", "4e", 0, 0.1667, 0.25], ["Cu", "8f", 0.1, 0.4862, 0.2], ["Cu", "8f", 0.1959, 0.0069, 0.8917], ["Sn", "4e", 0, 0.8057, 0.25], ["Sn", "8f", 0.1083, 0.3472, 0.4666], ["Sn", "8f", 0.2116, 0.1667, 0.1442]]}}, "values": {"volume_Å3_per_atom": 18.45, "density_g_per_cm3": 7.98, "formation_energy_eV_per_atom": -0.005, "band_gap_eV": 0.0, "magnetic_order": "none"}, "measured": ["Measured at an unlisted temperature: a = 11.036 Å, b = 7.288 Å, c = 9.841 Å and β = 98.81° (Larsson et al., Acta Crystallographica B, 1994; COD 2101211). The relaxed volume is 3.8% larger. In the measured cell, the relaxed fractional coordinates put every atom within 0.11 Å of its measured place."], "notes_on_the_results": {"notes": ["Relaxed Cu₆Sn₅: space group C2/c, 22 atoms in the primitive cell, 18.45 Å³ per atom, 7.98 g/cm³", "Neighbours: Cu1 has 4 Cu (2 at 2.56 and 2 at 2.76 Å) and 6 Sn (2 at 2.80, 2 at 2.82 and 2 at 2.90 Å). Cu2 has 6 Cu (2 at 2.63, 2 at 2.69 and 2 at 2.76 Å) and 5 Sn (1 at 2.66, 2 at 2.69 and 2 at 2.75 Å). Cu3 and Cu4 have 3 Cu at 2.56 to 2.69 Å and 6 Sn at 2.72 to 2.88 Å. Sn1 has 7 Cu at 2.66 to 2.90 Å and 4 Sn (2 at 3.35 and 2 at 3.39 Å). Sn2 has 7 Cu at 2.69 to 2.88 Å and 3 Sn (1 at 3.35, 1 at 3.38 and 1 at 3.39 Å). Sn3 has 7 Cu at 2.72 to 2.82 Å and 3 Sn (1 at 3.38, 1 at 3.39 and 1 at 3.40 Å).", "Formation energy: −0.005 eV per atom, from fcc Cu (space group Fm-3m) and grey Sn (space group Fd-3m).", "Magnetism: no moments. No lower state came from starting with parallel spins.", "Band gap (optB88-vdW): none, so it is a metal. The density of states at the Fermi level, averaged over about 0.1 eV, is 0.33 per eV per atom."]}, "run_times": {"this_calculation": ["The learned potential PET-MAD, first guess at the structure, which DFT may not use (22 atoms): 21 s on 4 vCPUs (Intel Xeon).", "VASP, optB88-vdW single point, 4 runs (22 atoms): from 3.4 min (16 k-points, spin-polarised, light settings) to 6.6 min (120 k-points) on 32 vCPUs, summing to 19 min.", "The learned potential PET-OMat, finite-difference Hessian to precondition DFT's relaxation, 2 runs (22 atoms): 10 s each on 4 vCPUs (AMD EPYC).", "VASP, optB88-vdW relaxation, 2 runs (22 atoms, 3 steps): 10 min (48 k-points) and 18 min (120 k-points) on 32 vCPUs (AMD EPYC).", "VASP, optB88-vdW single point with band energies (22 atoms, 120 k-points, bands at 86 k-points): 12 min on 32 vCPUs (Intel Xeon).", "Together these used 32 vCPU-hours."]}}